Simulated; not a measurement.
{"formula": "Ac5Os2O12", "space_group": "C2/m", "property": "Mössbauer parameters", "of": {"nucleus": "189Os"}, "method": {"name": "r²SCAN", "program": "dft", "known_error": "These runs use the DFT code's usual PAW data, as the ground state did."}, "notes": ["The parameters are for atoms at rest. Velocities are for the γ ray of 36.2 keV. The coupling is eQVzz, for the ground level's tabulated quadrupole moment Q of +860 mb (Stone, IAEA, INDC(NDS)-0833, 2021).", "The hyperfine field rests on the calculated magnetic order, leaves out its orbital and dipolar parts, which can be as large, and isn't given as a value. It has hardly been tested at this nucleus, and may be several times off.", "The isomer shift is against a source of ¹⁸⁹Ir, from the density at the nucleus by a straight line that is fitted to the measured shifts of 5 sites. So few sites, none of them in an alloy, make the known error itself unsure, and three of them are complex ions, which we calculated in salts of our own choice. We haven't compared this nucleus's calculated couplings with measured ones.", "Spin–orbit coupling is left out, which can move the gradients at and beside Os. In our tests it moved some heavy elements' by next to nothing, and Bi's in Bi₂Se₃ by over half.", "The gradients are those of the magnetic state, whose order, uneven filling of the orbitals or slight distortion can give a site a gradient or an asymmetry that the structure's symmetry forbids.", "The gradient at Os depends on how its open d shell is filled, which spin–orbit coupling, left out here, can change. In our tests on four salts of Fe with nearly degenerate d orbitals, the splittings were mostly 1.6 to 3 times too large.", "Where the asymmetry is near 1, the signs and Vzz's axis say little.", "The remaining notes are on the crystal's structure and ground state.", "With spin–orbit coupling a gap in r²SCAN is usually too narrow, so it needn't be nearer the real one than the gap without.", "The magnetic orders were compared without spin–orbit coupling, which is strong on Os, and can change which is lowest.", "r²SCAN can choose the wrong magnetic order, or give one to a crystal that really has none."], "caution": "The crystal's structure or ground state is in some doubt; see the notes after the results.", "values": {"sites": {"Os": {"isomer_shift_mm_per_s": 0.57, "quadrupole_coupling_mm_per_s": -30.38, "Vzz_1e21_V_per_m2": -42.7, "asymmetry": 0.81, "Vzz_axis": "towards a neighbouring O", "contact_hyperfine_field_T": null}}}, "structure": {"cell": {"a": 13.536, "b": 5.893, "c": 8.228, "beta": 107.67}, "sites": [["Ac", "2a", 0, 0, 0], ["Ac", "4i", 0.3128, 0, 0.6644], ["Ac", "4i", 0.3121, 0, 0.1488], ["Os", "4h", 0, 0.2175, 0.5], ["O", "4i", 0.0011, 0, 0.6867], ["O", "4i", 0.5004, 0, 0.6515], ["O", "8j", 0.1535, 0.2414, 0.5748], ["O", "8j", 0.1561, 0.2504, 0.0792]], "relaxed_in": "r²SCAN", "starting_structure": "a calculated one from the Alexandria database"}, "ground_state": {"method": "r²SCAN", "program": "dft", "energy_above_hull_meV_per_atom": 71, "magnetic_order": "antiferromagnetic"}, "notes_on_the_results": {"notes": ["At Os the calculation gives a contact hyperfine field of size 46.6 T.", "By Löwdin's projections in the DFT code, Os's d orbitals hold 5.92 electrons, and dxy + dx²−y² − (dxz + dyz)/2 − dz² is −0.26, with z along the axis of Vzz. These counts move charge from anions to cations, so they compare only between sites with like neighbours, and to about 0.03 electron. A positive imbalance makes Vzz more positive, but uneven p orbitals, which aren't counted, often outweigh it.", "The remaining notes are on the crystal's structure and ground state.", "The ground state's band edges weren't searched for again with spin–orbit coupling, so its gap with that may be too wide.", "Without a U, the gap in r²SCAN of a compound with moments on an open d shell can be several times too narrow."]}, "run_times": {"this_property": ["r²SCAN single point with electric field gradients (38 atoms, 120 k-points, spin-polarised): 3.9 min on 16 vCPUs (Intel Xeon).", "r²SCAN single point (38 atoms, 120 k-points, spin-polarised): 8.1 min on 16 vCPUs (Intel Xeon).", "Together these used 3.2 vCPU-hours."]}}